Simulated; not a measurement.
{"step": "CH3F* → CH3* + F*", "face": "TaSi₂(10-12)", "about": "Part of a network of reactions for the thermal atomic layer deposition of TaSi2 on itself. The slab was cut from the crystal at rev-vdW-DF2's lattice (a = 4.800, c = 6.586 Å), and is 7.6 Å thick, with its lowest 52% of atoms held and Si outermost. In rev-vdW-DF2 it had the lowest surface energy of 24 endings of 6 low-index faces that aren't polar, each in its smallest cell, at chemical potentials midway between those of the film's equilibria with its two neighbouring solids. In rev-vdW-DF2's tests of this slab with Cl, CO and an adatom, a finer k-mesh than the energies' moved an energy of adsorption by up to 0.009 eV (0.6%), a wider cell (where the site was the same) by 0.01 eV (0.7%), and more held layers by 0.06 eV (3.8%), where the percentages are of those energies' mean size.", "method": "Plane-wave PAW DFT in our DFT code. rev-vdW-DF2 made the structures and vibrations, from starts that learned potentials proposed, and r²SCAN+rVV10, optB88-vdW and RPBE are single points on those structures. optB88-vdW is close kin to rev-vdW-DF2, so their agreement shows little, and RPBE has no dispersion, so it binds large fragments too weakly. A star marks what is adsorbed. Each fragment is alone in its cell on a clean face, where a film that grows is crowded and rough. Energies are electronic, with no zero-point energy unless they say so. The slab is Ta27Si60, with its lowest 45 atoms held, in a cell of 1.53 nm² by 25 Å, with a dipole correction. Its k-mesh is 2×2 shifted for structures and 3×3 shifted for energies, which are extrapolated from a Gaussian smearing of 0.2 eV. Each energy had a search for lower electronic states. rev-vdW-DF2's also tested for a magnet, and the other methods have spin only where it found one. Wavenumbers are with the slab held still, so by the reduced mass the stretch of a bond to one of its atoms is too low, by up to about half where that atom is much the lighter. Reactants and products are each at their lowest found, and apart, from runs that aren't among those timed here. Free molecules and solids were relaxed in rev-vdW-DF2 too, in cells and meshes of their own, and each method has one cutoff for them and the slab. Atoms count as bonded within 1.22 times the sum of their covalent radii plus 0.1 Å, and hollows of different stacking aren't told apart.", "search": "The learned potential PET-MAD began 18 scans and 40 guesses with the bonds half made, and refined the lowest, which it also tried at 24 other places. Another learned potential climbed from 32 copies of the lowest tops. DFT tried 4 of the lowest paths, and a lower one may exist. Moves between sites and conformers are taken to be faster than the step. One calculator jumped between all these structures, which is the likely cause of any warning on its trajectory's energy.", "known_errors": ["Against 15 barriers of small molecules on Ru, Rh, Ir and NiAl, derived from measurements (three are those of functionals that match molecular beams, one of them RPBE), the mean absolute error was 0.41 eV (46% of the mean size) in rev-vdW-DF2, 0.50 (55%) in r²SCAN+rVV10, 0.35 (39%) in optB88-vdW and 0.16 (18%) in RPBE. On average rev-vdW-DF2 put the 7 from the gas 0.56 eV (77%) too low, the 5 splittings on the surface 0.29 eV (31%) too low and the 3 recombinations 0.28 eV (22%) too high. In rev-vdW-DF2, 29 differences between them of over 0.2 eV (0.87 on average) were 58% off, and 86% had the right sign. So rev-vdW-DF2 missed our pass mark (0.2 eV and 25%, with differences under 50% off and 85% right in sign). RPBE met it. Trends between faces are barely tested. No measured case had a halogen, a precursor or a large ligand, or was on Mo or a silicide.", "A random 162 steps were searched again on PET-MAD alone, about three times as hard and from another seed. In rev-vdW-DF2 its top was over 0.1 eV lower (about 14% of a typical barrier) in 24, and that much higher in 11. Only 10 of the lower ones were converged saddles that lead to the products, and those were at most 0.5 eV lower.", "As a test of the program alone, VASP made r²SCAN+rVV10 single points on the same structures for 1099 steps of smaller fragments without spin. Its barriers differed from our DFT code's by a mean 0.004 eV (0.6% of their mean size), and by at most 0.03."], "outcome": "The top is a saddle that was converged on DFT's forces, with a negative curvature along its mode. DFT relaxations from its two sides gave the structures before and after it. Those could stop at 0.05 eV/Å, so either may be a shelf and no true minimum.", "top_above_the_reactants_eV": {"rev-vdW-DF2": 0.74, "r²SCAN+rVV10": 0.76, "optB88-vdW": 0.73, "RPBE": 0.85, "range": "0.12 eV, 16% of their mean size (0.03 eV without RPBE)"}, "top_above_the_free_molecule_eV": {"rev-vdW-DF2": 0.53, "r²SCAN+rVV10": 0.53, "optB88-vdW": 0.47, "RPBE": 0.91, "range": "0.44 eV, 72% of their mean size (0.06 eV without RPBE)", "signs": "agree"}, "reaction_energy_eV": {"rev-vdW-DF2": -2.08, "r²SCAN+rVV10": -2.31, "optB88-vdW": -2.06, "RPBE": -1.83, "range": "0.48 eV, 23% of their mean size (0.25 eV without RPBE)", "signs": "agree"}, "rates": {"about": "By transition-state theory, at kT/h over the highest in free energy of the top and the two sides, with no tunnelling, diffusion or count of equivalent paths. Where two fragments meet, a constant is per site, and is to be multiplied by both coverages. The adsorbate's atoms vibrate harmonically on a rigid slab, with imaginary modes and those under 50 cm⁻¹ raised to that, which understates the entropy of what is loosely bound.", "°C": [200, 300, 400], "forward": {"rev-vdW-DF2_zero_point_change_to_the_top_eV": -0.09, "rev-vdW-DF2_prefactor_over_the_top_at_300_°C_per_s": "7.3e+11", "log10_rate_constant_per_s": {"rev-vdW-DF2": [4.9, 6.1, 7.1], "r²SCAN+rVV10": [4.7, 6.0, 6.9], "optB88-vdW": [5.1, 6.3, 7.2], "RPBE": [3.8, 5.2, 6.3], "range": [1.3, 1.1, 0.9], "range_without_RPBE": [0.4, 0.3, 0.3]}}, "backward": {"rev-vdW-DF2_zero_point_change_to_the_top_eV": -0.03, "rev-vdW-DF2_prefactor_over_the_top_at_300_°C_per_s": "2.1e+14", "log10_rate_constant_per_s": {"rev-vdW-DF2": [-15.5, -10.2, -6.5], "r²SCAN+rVV10": [-18.1, -12.4, -8.3], "optB88-vdW": [-15.1, -9.9, -6.2], "RPBE": [-13.9, -8.9, -5.4], "range": [4.2, 3.5, 2.9], "range_without_RPBE": [3.0, 2.5, 2.1]}}, "from_the_gas": {"about": "Of an ideal gas that is trapped at every collision, and then either leaves or takes this step, on 15 sites a nm².", "collisions_per_site_and_s_at_10_Pa": [14000.0, 13000.0, 12000.0], "log10_chance_per_collision": {"rev-vdW-DF2": [-7.2, -6.1, -5.3], "r²SCAN+rVV10": [-7.2, -6.1, -5.3], "optB88-vdW": [-6.5, -5.5, -4.8], "RPBE": [-11.2, -9.4, -8.1], "range": [4.7, 3.9, 3.3], "range_without_RPBE": [0.7, 0.6, 0.5]}}}, "in_rev-vdW-DF2": {"apart": {"CH3F*": "no bond to the slab", "CH3*": "C to 1 Si and 1 Ta; H to 1 Ta", "F*": "F to 1 Si"}, "along_the_path": {"before": {"eV_against_the_top_on_the_structures_mesh": -0.73, "parting_C1–F5_Å": 1.41, "bonded": "no bond to the slab"}, "top": {"eV_against_the_top_on_the_structures_mesh": 0.0, "parting_C1–F5_Å": 1.89, "bonded": "F to 1 Si"}, "after": {"eV_against_the_top_on_the_structures_mesh": -2.81, "parting_C1–F5_Å": 4.77, "bonded": "C to 1 Si; F to 1 Si"}}, "at_the_top": {"bonds_to_the_slab_Å": {"F5–Si(s)": [1.77]}, "own_bonds_Å": {"C1–H2": 1.09, "C1–H3": 1.09, "C1–H4": 1.09}, "bader_charge_e": -0.41, "bader_charges_e": {"C1": 0.1, "H2": 0.09, "H3": 0.09, "H4": 0.09, "F5": -0.77}, "work_function_eV": {"clean": 4.94, "with_it": 4.49}, "moment_of_the_cell_μB": 0.21, "largest_move_of_a_slab_atom_Å": 0.13, "wavenumbers_cm-1": "526i 43 57 99 116 138 348 695 717 1042 1371 1375 3016 3186 3203", "structure_Å": "C1 0.00 0.00 2.73; H2 -0.71 -0.80 2.91; H3 0.21 0.70 3.53; H4 0.76 -0.15 1.96; F5 -1.16 1.13 1.76; Si(s) -1.49 1.34 0.04"}}, "notes": ["No barrier was sought between the gas and its adsorbed state."], "run_times": ["a search for a fragment's poses with the learned potential PET-MAD (92 atoms): 216 s on 16 vCPUs (AMD EPYC).", "a search for a step's saddles with the learned potential PET-MAD (92 atoms): 1,803 s on 16 vCPUs (Intel Xeon).", "rev-vdW-DF2 search for a saddle and its ends in our DFT code, with the learned potential PET-MAD choosing the steps, 3 runs (92 atoms): 1,745 to 2,446 s each on 16 vCPUs (AMD EPYC, Intel Xeon).", "rev-vdW-DF2 relaxation of a slab in our DFT code (87 atoms): 36 s on 16 vCPUs (AMD EPYC).", "rev-vdW-DF2 single point on a slab in our DFT code, with a search for lower electronic states, 4 runs (87 to 92 atoms): 24 to 448 s each on 16 vCPUs (AMD EPYC).", "r²SCAN+rVV10 single point on a slab in our DFT code, with a search for lower electronic states, 3 runs (87 to 92 atoms): 135 to 468 s each on 16 vCPUs (AMD EPYC).", "optB88-vdW single point on a slab in our DFT code, with a search for lower electronic states, 3 runs (87 to 92 atoms): 43 to 1,058 s each on 16 vCPUs (AMD EPYC, Intel Xeon).", "RPBE single point on a slab in our DFT code, with a search for lower electronic states, 3 runs (87 to 92 atoms): 48 to 219 s each on 16 vCPUs (AMD EPYC).", "searches for saddles and their ends with a learned potential, and not DFT (92 atoms): 56 s on one shared H100.", "rev-vdW-DF2 force constants of an adsorbate by finite differences in our DFT code, 2 runs (92 atoms): 694 to 1,694 s each on 16 vCPUs (AMD EPYC, Intel Xeon)."]}